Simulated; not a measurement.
{"formula": "Cd(CH4N2S)2(SCN)2·2H2O", "space_group": "P-1", "property": "point defect", "of": {"defect": "O vacancy"}, "method": {"name": "HSE06 supercell at one k-point, with the atoms held where r²SCAN+rVV10 left them after a search in PBEsol, and corrected for its size", "program": "VASP 6.6.1, with our DFT code for the band gap and the permittivities, and pydefect 0.10.1 for the correction", "known_error": "Seven anion vacancies' levels were 0.5 eV from measured ones on average."}, "notes": ["Charges from +2 to 0 were calculated, in a supercell of 116 atoms whose images lie 10.3 Å apart. There, at one mean-value k-point, away from Γ, VASP relaxed eight defect structures with PBEsol, and then, with r²SCAN+rVV10, the best at each charge that the defect held. A relaxation stops, often at its first step in the second functional, once it is predicted to gain under 4 meV more in the first or 8 meV in the second, and that gain is counted. One that runs out of steps may have up to 50 meV left. The size correction (after Kumagai and Oba) uses a static permittivity of 4.7 to 6.5 by axis.", "Only the nearest neighbours are listed, so longer bonds may be left out.", "The remaining notes are on the crystal's structure and ground state.", "The gap in r²SCAN+rVV10 is typically 20 to 30% too narrow, by our tests."], "caution": "Some of these results are doubtful; see the notes after them.", "structure": {"cell": {"a": 5.76, "b": 7.15, "c": 8.66, "alpha": 75.14, "beta": 77.95, "gamma": 89.74}, "sites": [["Cd", "1a", 0, 0, 0], ["C", "2i", 0.0767, 0.2039, 0.5646], ["C", "2i", 0.4949, 0.2272, 0.0258], ["O", "2i", 0.3088, 0.5721, 0.6831], ["N", "2i", 0.1527, 0.8458, 0.4002], ["N", "2i", 0.1701, 0.3281, 0.4224], ["N", "2i", 0.3062, 0.1471, 0.0765], ["H", "2i", 0.0651, 0.3797, 0.3423], ["H", "2i", 0.2255, 0.9452, 0.2947], ["H", "2i", 0.2567, 0.7861, 0.4793], ["H", "2i", 0.2858, 0.593, 0.7922], ["H", "2i", 0.3061, 0.4312, 0.6999], ["H", "2i", 0.3475, 0.3639, 0.39], ["S", "2i", 0.2424, 0.6621, 0.0414], ["S", "2i", 0.2591, 0.1133, 0.6981]], "relaxed_in": "r²SCAN+rVV10", "starting_structure": "a measured one from the Crystallography Open Database"}, "values": {"host_band_gap_eV": 4.73, "stable_charges": [2, 0], "further_charges_may_be_stable": true, "transition_levels": [{"charges": "+2/0", "above_valence_band_eV": 0.79, "below_conduction_band_eV": 3.94}]}, "ground_state": {"method": "r²SCAN+rVV10", "program": "our DFT code", "energy_above_hull_meV_per_atom": 88, "magnetic_order": "none"}, "notes_on_the_results": {"notes": ["VASP then ran HSE06 on four of the defect's structures and on the perfect cell, with the atoms held. Those are the states that were stable in r²SCAN or might become so, and the hybrid hasn't tested any other charge. The valence-band top is the perfect cell's highest level, moved by r²SCAN's step from its k-point to the true top, and the gap of 4.7 eV is HSE06's by our DFT code.", "As the Fermi level rises through the gap, the defect's charge goes from +2 to 0. (+2/0) lies 0.79 eV above the valence-band top and 3.94 eV below the conduction-band bottom. It takes more than one electron at once (negative U), and there the charge +1 lies 0.87 eV higher. No negative state was found to be stable in the gap.", "Counting from the valence-band top, the study from r²SCAN+rVV10's energies, in the same gap, has (+2/0) at 0.63 eV.", "At a charge of +2, one H atom nearby moves 1.8 Å away from the site, and then has 1 S at 1.36 Å, while one other H atom moves 1.4 Å away from the site. At a charge of 0, its 2 nearest H (at first 0.98 Å away) move about 0.55 Å inwards.", "No run was made at a negative charge, since the search stops where PBEsol shows no level of the defect's own for more electrons, so such a state isn't ruled out.", "The study in r²SCAN has these doubts, which the hybrid hasn't tested. With the Fermi level at the conduction-band bottom, S on O's site and a distant vacancy of S together cost 1.7 eV less, so there this vacancy may turn into such a pair.", "In the study in r²SCAN, the last hole at a charge of +2 is bound hardly more deeply, if at all, than one that traps itself in the perfect crystal, which gains 0.56 eV with its self-interaction avoided. So it may belong or pass to the host, and that charge may not be stable. HSE06 often makes so wide a gap too narrow, by a few tenths of an eV or, in the widest, by over 2 eV, so levels may lie further from one edge or both than is given, and one just inside the true gap may be missed.", "The remaining notes are on the crystal's structure and ground state.", "Its volume ends 5% smaller than in the measured structure from which it began. The calculation leaves out thermal and zero-point expansion."]}, "run_times": {"this_property": ["Our DFT code, r²SCAN single point, 2 runs (29 atoms): 7 s (36 k-points) and 13 s (128 k-points) on 16 vCPUs (AMD EPYC).", "Our DFT code, r²SCAN single point with band energies, 4 runs (29 atoms, 36 k-points): from 8 s (bands at 45 k-points) to 11 s (bands at 71 k-points) on 16 vCPUs (AMD EPYC), summing to 38 s.", "Our DFT code, HSE06 single point with band energies (29 atoms, 18 k-points, bands at 5 k-points): 1.9 min on 16 vCPUs (AMD EPYC).", "Our DFT code, r²SCAN single point with band energies (29 atoms, 60 k-points, bands at 4 k-points): 8 s on 16 vCPUs (AMD EPYC).", "Our DFT code, r²SCAN DFPT Γ-point phonons, permittivity and Born charges with their ground state (29 atoms, 36 k-points, further k-points of its own for the field's response): 68 s on 16 vCPUs (AMD EPYC).", "pydefect, finite-size charge corrections, 15 runs: 2 to 11 s each on 4 vCPUs, summing to 50 s.", "Its runs, timed or not, include those on the perfect crystal, and the semilocal search for the defect's structures."]}}